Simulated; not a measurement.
{"formula": "PtAgTlH6", "space_group": "P312", "property": "relaxed structure and formation energy", "method": {"name": "r²SCAN", "program": "our DFT code", "known_error": "On compounds other than oxides and halides in our tests, it missed measured formation enthalpies by 0.06 eV per atom and volumes by 1.6% on average. Its competing phases and elements may have used any of our builds. Put on one zero, their energies agreed within 0.13 meV per atom in nine of ten, but about one magnetic run in fifty ended in another state."}, "notes": ["A learned potential took the relaxation's first steps, and DFT finished it. No distortion of lower symmetry was looked for, except any that an order of spins or orbitals brings, so the crystal may be unstable against one.", "The values with spin–orbit coupling rest on a further run, with no atom moved. All the others leave it out. In our tests on six compounds, our DFT code and VASP differed by 0.01 eV per atom on average in the coupling's effect on the formation energy.", "The hull is built from a list of measured and predicted phases of these elements, in the same method. Most of those were relaxed by a learned potential and then loosely by DFT, which in a few left the potential's cell as it was.", "In our tests the cohesive energies of 22 transition metals missed by 0.4 eV per atom on average, and a compound carries its elements' errors in proportion.", "Without spin–orbit coupling, which lowers free atoms of Tl, Pb, Bi and Po, the cohesive energy is too high.", "The formation energy leaves out zero-point energy, which matters with so much hydrogen.", "Through its 6 H, Pt shares edges with 3 Ag, and corners with 6 Tl. Through its 6 H, Ag shares edges with 3 Pt, and corners with 6 Tl. Through its 6 H, Tl shares corners with 6 Pt and 6 Ag.", "The formation energy is relative to fcc Pt, fcc Ag, hcp Tl and H₂ molecules.", "Our list of phases has no other structure of this formula, so none was compared.", "With spin–orbit coupling a gap in r²SCAN is usually too narrow, so it needn't be nearer the real one than the gap without."], "caution": "Some of these results are doubtful; see the notes after them.", "values": {"formation_energy_eV_per_atom": 0.005, "energy_above_hull_meV_per_atom": 47, "cohesive_energy_eV_per_atom": 2.73, "band_gap_eV": 1.04, "gap_is_direct": false, "least_direct_gap_eV": 2.37, "density_g_per_cm3": 7.32, "volume_Å3_per_atom": 12.95, "magnetic_order": "none", "formation_energy_with_spin_orbit_eV_per_atom": 0.022, "band_gap_with_spin_orbit_eV": 0.76, "least_direct_gap_with_spin_orbit_eV": 2.21, "dimensions_of_bonding": 3, "is_polar": false, "nearest_neighbours_Å": {"Pt–H": 1.65, "Ag–H": 2.08, "Tl–H": 2.54}, "neighbours": {"Pt": "6 H at 1.65 Å and 3 Ag at 2.90 Å [PtH₆ octahedron]", "Ag": "6 H at 2.08 Å and 3 Pt at 2.90 Å", "Tl": "6 H at 2.54 Å [TlH₆ octahedron, angles 80 to 109°]", "H": "1 Pt at 1.65 Å, 1 Ag at 2.08 Å and 1 Tl at 2.54 Å"}, "shortest_distances_of_other_pairs_Å": {"Pt–Tl": 3.94, "Ag–Tl": 3.94}, "lowest_mixture_of_other_formulas": [{"formula": "H2", "share_of_atoms": 0.667}, {"formula": "PtTl", "space_group": "P6_3/mmc", "share_of_atoms": 0.222, "formation_energy_eV_per_atom": -0.188, "structure_is_from": "OQMD"}, {"formula": "Ag", "share_of_atoms": 0.111}], "energy_above_that_mixture_meV_per_atom": 47}, "structure": {"cell": {"a": 5.02, "c": 5.339}, "sites": [["Pt", "1a", 0, 0, 0], ["Ag", "1c", "1/3", "2/3", 0], ["Tl", "1f", "2/3", "1/3", 0.5], ["H", "6l", 0.0062, 0.2703, 0.8185]], "relaxed_in": "r²SCAN", "before_relaxation": {"source": "a calculated one from the Alexandria database", "space_group": "P312", "cell": {"a": 5.03, "c": 5.239}, "sites": [["Pt", "1a", 0, 0, 0], ["Ag", "1c", "1/3", "2/3", 0], ["Tl", "1f", "2/3", "1/3", 0.5], ["H", "6l", 0.0076, 0.273, 0.8124]]}}, "notes_on_the_results": {"notes": ["No moments survive from a start with parallel spins.", "The band gap is indirect, from a point near k = (0.15, −0.06, 0.47) to a point near k = (0.34, 0.33, 0.47). The least direct gap lies at a point near k = (0.34, 0.33, 0.43). Here k is in the reciprocal axes of the conventional cell.", "Without spin–orbit coupling, a narrow gap in r²SCAN of a compound of Sb, Te, Hg or Tl can be too wide as well as too narrow."]}, "run_times": {"relaxation_and_ground_state": ["The learned potential PET-MAD, first guess at the structure, which DFT may not use (9 atoms): 11 s on 4 vCPUs (AMD EPYC).", "Our DFT code, r²SCAN single point, 2 runs (9 atoms): 4 s (4×4×4 k-mesh) and 12 s (96 k-points, spin-polarised) on 4 vCPUs (Intel Xeon).", "Our DFT code, r²SCAN relaxation (9 atoms, 96 k-points, 7 steps): 24 s on 4 vCPUs (Intel Xeon).", "Our DFT code, r²SCAN relaxation (9 atoms, 448 k-points, 2 steps): 8 s on 16 vCPUs (Intel Xeon).", "Our DFT code, r²SCAN single point with band energies, 3 runs (9 atoms, 96 k-points): from 7 s (bands at 36 k-points) to 11 s (bands at 67 k-points) on 4 vCPUs (Intel Xeon), summing to 27 s.", "Our DFT code, r²SCAN+SOC single point with band energies (9 atoms, 4×4×4 k-mesh, bands at 12 k-points): 7 s on 4 vCPUs (Intel Xeon).", "Our DFT code, r²SCAN+SOC single point with band energies (9 atoms, 4×4×4 k-mesh, with a search for the band edges over many further k-points): 9 s on 16 vCPUs (Intel Xeon).", "Together these used 10 vCPU-minutes."]}}